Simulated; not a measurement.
{"formula": "Y5Zn2Sn", "space_group": "I4/mcm", "property": "plasma frequency and Fermi velocity", "method": {"name": "r²SCAN", "program": "The DFT code and BoltzTraP2 26.3.1", "known_error": "In our tests on 28 metals, its plasma frequencies missed the measured ones by 13% in the median and were mostly too high, most of all in the magnets Fe and FeSn, at 1.7 and 2.6 times the measured."}, "notes": ["BoltzTraP2 interpolated the bands from 2326 irreducible k-points. The sums over the Fermi surface are at 300 K, without spin–orbit coupling. The plasma frequency is Drude's, unscreened. All electrons are taken to have one mean free path λ, which isn't calculated. Correlations that make electrons heavier are left out."], "structure": {"cell": {"a": 8.06, "c": 13.029}, "sites": [["Y", "4c", 0, 0, 0], ["Y", "16l", 0.1576, 0.6576, 0.1445], ["Zn", "8h", 0.3676, 0.8676, 0], ["Sn", "4a", 0, 0, 0.25]], "relaxed_in": "r²SCAN", "starting_structure": "a calculated one from the Alexandria database"}, "values": {"plasma_frequency_eV": 1.69, "rms_fermi_velocity_1e5_m_per_s": 2.34, "resistivity_times_mean_free_path_1e-16_ohm_m2": 44.3, "lowest_plasma_frequency_eV": 1.35, "highest_plasma_frequency_eV": 2.21, "resistivity_times_mean_free_path_along_best_axis_1e-16_ohm_m2": 27.4, "resistivity_times_mean_free_path_along_worst_axis_1e-16_ohm_m2": 63.9}, "ground_state": {"method": "r²SCAN", "program": "dft", "energy_above_hull_meV_per_atom": 4, "magnetic_order": "none"}, "notes_on_the_results": {"notes": ["The plasma frequency is 1.35 eV in the ab plane and 2.21 along c, with a root mean square of 1.69. On their own k-mesh, these sums have 0.53 states per eV and atom at the Fermi level.", "The resistivity times λ is 63.9 × 10⁻¹⁶ Ω m² in the ab plane and 27.4 along c, with a harmonic mean of 44.3."]}, "run_times": {"this_property": ["r²SCAN single point with band energies, 12 runs (16 atoms, 5×5×5 k-mesh): from 9 s (bands at 27 k-points) to 96 s (bands at 1,163 k-points) on 16 vCPUs (AMD EPYC), summing to 8.5 min.", "BoltzTraP2, band interpolation and Boltzmann transport, 6 runs (16 atoms, 11 bands): from 2 s (27 irreducible k-points) to 45 s (2,326 irreducible k-points) on 4 vCPUs (AMD EPYC), summing to 63 s.", "Together these used 2.3 vCPU-hours."]}}